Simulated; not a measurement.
{"formula": "Ca3In2", "space_group": "C2/c", "property": "electric field gradients and quadrupole couplings", "method": {"name": "r²SCAN", "program": "dft", "known_error": "In our tests on 74 crystals, 83 quadrupole couplings of various elements lay typically 10% from the measured ones, and within 25% four times in five, though small ones can be far off."}, "notes": ["The gradients are for atoms at rest. Vzz is the tensor's principal value of largest size. A coupling is the size of eQVzz/h, for the isotope's tabulated quadrupole moment Q (Stone, IAEA, INDC(NDS)-0833, 2021). A site's number counts its element's sites in the structure's order.", "Spin–orbit coupling is left out, which can move the gradients at and beside In. In our tests it moved some heavy elements' by next to nothing, and Bi's in Bi₂Se₃ by over half."], "caution": "Some of these results are doubtful; see the notes after them.", "values": {"sites": {"Ca1": {"Vzz_1e21_V_per_m2": -2.37, "asymmetry": 0.57, "isotope": "43Ca", "quadrupole_coupling_size_MHz": 2.34, "highest_NQR_line_MHz": 0.485}, "Ca2": {"Vzz_1e21_V_per_m2": 1.47, "asymmetry": 0.82, "isotope": "43Ca", "quadrupole_coupling_size_MHz": 1.45, "highest_NQR_line_MHz": 0.289}, "In": {"Vzz_1e21_V_per_m2": 6.95, "asymmetry": 0.44, "Vzz_axis": "at 86° to its shortest bond (to In)", "isotope": "115In", "quadrupole_coupling_size_MHz": 130, "highest_NQR_line_MHz": 21.3}}}, "structure": {"cell": {"a": 8.875, "b": 8.55, "c": 8.754, "beta": 110.02}, "sites": [["Ca", "4e", 0, 0.1795, 0.25], ["Ca", "8f", 0.2012, 0.4546, 0.9735], ["In", "8f", 0.1016, 0.2098, 0.6519]], "relaxed_in": "r²SCAN", "starting_structure": "a calculated one from the Open Quantum Materials Database"}, "ground_state": {"method": "r²SCAN", "program": "dft", "energy_above_hull_meV_per_atom": 16, "magnetic_order": "none"}, "notes_on_the_results": {"notes": ["By Löwdin's projections, In's p orbital along the axis of Vzz holds 0.89 electrons, and the two across it 0.94 each on average. These counts move charge from anions to cations, so they compare only between sites with like neighbours, and to about 0.03 electron. In our tests an imbalance of under 0.2 electron followed the gradient poorly.", "At Ca1 and Ca2, a coarser mesh of k-points may change the gradient by up to a quarter, or by 0.04 × 10²¹ V/m² where it is small.", "Where the asymmetry is near 1, Vzz's sign and axis say little."]}, "run_times": {"this_property": ["r²SCAN single point with electric field gradients, 2 runs (10 atoms): 17 s (720 k-points) and 30 s (1,352 k-points) on 16 vCPUs (AMD EPYC).", "r²SCAN single point (10 atoms, 300 k-points): 13 s on 16 vCPUs (AMD EPYC).", "Together these used 16 vCPU-minutes."]}}